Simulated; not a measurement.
{"formula": "AgSc(CO3)2", "space_group": "C2/c", "property": "large polarons", "method": {"name": "r²SCAN, by Fröhlich's model and Feynman's solution of it, from the band masses, the Born charges and the vibrations at Γ", "program": "dft", "known_error": "In our tests on six simple semiconductors and halides, the electrons' coupling lay within 20% of the value that follows from measurements in five (listed by Devreese, arXiv:cond-mat/0004497) and was half of it in CuCl (whose measured phonon we took from memory), and holes, edges of d or f bands and compounds of Pb, Bi or Po weren't tested."}, "notes": ["Masses are in electron masses, at the polar phonons' energy from each band edge, and α is the Fröhlich coupling. The model leaves out short-range forces, which can trap a carrier whatever its α.", "Here k is in the reciprocal vectors of the cell that is given.", "The remaining notes are on the crystal's structure and ground state.", "r²SCAN puts Cu's and Ag's filled d levels too high, so such a compound's gap is typically 0.8 to 1.5 eV too narrow, and can close."], "caution": "The crystal's structure or ground state is in some doubt; see the notes after the results.", "values": {"electron_frohlich_coupling": null, "electron_polaron_binding_meV": null, "electron_polaron_mass_m_e": null, "hole_frohlich_coupling": 9.86, "hole_polaron_binding_meV": null, "hole_polaron_mass_m_e": null, "mean_longitudinal_polar_phonon_meV": 60}, "structure": {"cell": {"a": 9.02, "b": 8.055, "c": 6.825, "beta": 117.05}, "sites": [["Ag", "4e", 0, 0.0725, 0.25], ["Sc", "4e", 0, 0.5793, 0.25], ["C", "8f", 0.2346, 0.357, 0.2672], ["O", "8f", 0.0846, 0.3755, 0.1069], ["O", "8f", 0.1589, 0.2325, 0.7514], ["O", "8f", 0.2388, 0.0584, 0.5602]], "relaxed_in": "r²SCAN", "starting_structure": "a calculated one from the Alexandria database"}, "ground_state": {"method": "r²SCAN", "program": "dft", "energy_above_hull_meV_per_atom": 34, "magnetic_order": "none"}, "notes_on_the_results": {"notes": ["ε∞ is 3.52 and ε₀ is 10.5, and 1/ε∞ − 1/ε₀, as a mean over directions, is 0.189. The longitudinal polar modes that screen most lie between 28 and 200 meV. One mean stands for them only roughly.", "Electrons, at the zone-boundary point k = (0, 1, 0): the conductivity mass is 1.8, and α uses ⟨√m⟩² = 1.9. Summed over the polar modes, α is 4.18, and with a mean phonon of 60 meV the length √(ħ/2mω) is 5.8 Å. The polaron is bound by 266 meV, and its mass is 6.0. With the band's anisotropy, the coupling adds to the polaron's mass, to first order, as α = 4.87 would in a round band. By direction and band, the masses run from about 1.1 to 7.9 or more, so one mass stands for them only roughly. So heavy a carrier, with so short a length, may really be a small polaron, which this model doesn't describe. The band is no ellipsoid, and by a rough estimate its warping could change the polaron's mass by a tenth to a fifth. None of these numbers for the electrons counts as a value, since in r²SCAN another valley at Γ, or a flat stretch of the band, lies within 0.05 eV of their edge, and the model leaves that out.", "Holes, at a point near k = (0.1, 0, 0.17): the conductivity mass is 12, and α uses ⟨√m⟩² = 11. Summed over the polar modes, α is 9.86, and with a mean phonon of 60 meV the length √(ħ/2mω) is 2.4 Å. The polaron is bound by 797 meV, and its mass is 1400. With the band's anisotropy, the coupling adds to the polaron's mass, to first order, as α = 11.17 would in a round band. By direction and band, the masses run from about 3.3 to 21 or more, so one mass stands for them only roughly. The polaron's binding and mass count as no value, since so strongly coupled a carrier may well trap itself and hop, which a large polaron's model doesn't describe. Many carriers would lie further from the edge than the band was followed, so the conductivity mass and the polaron's mass are rough.", "Each band within 0.12 eV of an edge is calculated out to 0.4 Å⁻¹ from it, and interpolated smoothly between the calculated directions. The conductivity mass is from the carriers' mean squared speed in those bands, by Boltzmann's weights. Their kT is set to two fifths of the phonons' energy, so that a parabolic band's current would be carried at that energy.", "For the coupling and the range of masses, a band is taken as a parabola in each direction, which understates α and the polaron's mass where it flattens further out. Where it doesn't reach the phonons' energy, the parabola is fitted where it comes nearest to that, and is rough. In the coupling, a split-off band counts by its Boltzmann factor at 300 K, or is left out if it's over 0.04 eV away and flat in some direction. A polaron's mass is the conductivity mass times the factor that Feynman's whole solution gives for the ellipsoid that best fits its band.", "The remaining notes are on the crystal's structure and ground state.", "The crystal lies 34 meV per atom above another structure of this formula, one from our own calculations in space group R-3."]}, "run_times": {"this_property": ["r²SCAN DFPT Γ-point phonons, permittivity and Born charges with their ground state (20 atoms, 45 k-points, further k-points of its own for the field's response): 35 s on 16 vCPUs (AMD EPYC).", "r²SCAN single point with band energies, 2 runs (20 atoms, 45 k-points): 10 s (bands at 105 k-points) and 15 s (bands at 197 k-points) on 16 vCPUs (AMD EPYC).", "r²SCAN single point with band energies, 6 runs (20 atoms, 45 k-points): from 8 s (bands at 5 k-points) to 11 s (bands at 15 k-points) on 4 vCPUs (AMD EPYC), summing to 55 s.", "Together these used 20 vCPU-minutes."]}}